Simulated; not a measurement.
{"formula": "La2O3", "space_group": "P-3m1", "property": "relaxed structure and ground state", "method": {"name": "r²SCAN+D3", "program": "dft", "in_general": "The crystal is relaxed with density functional theory in a plane-wave PAW code, using r²SCAN+D3, with spin. That is r²SCAN, a meta-GGA functional, with the D3(BJ) correction for dispersion forces. DFT starts from a learned potential's guess (PET-MAD or PET-OMat) where that lies near the starting structure, and from the starting structure too where the guess goes far. A few collinear magnetic orders are tried wherever a moment survives, and the relaxation keeps the starting symmetry unless such an order lowers it. All this is at 0 K, for perfectly ordered crystals, without zero-point energy, spin–orbit coupling or a Hubbard U. D3 adds an attraction between pairs of atoms, whose strength goes by their elements and their numbers of neighbours. It is used with Becke–Johnson damping and without its three-body term. D4 has one, but its pair terms differ too, since they depend on charges and have other fitted numbers. In the binding between layers, chains or molecules, that difference outweighed the triples in about half of 38 crystals that we compared. For some elements the pairs' strength can change abruptly with the number of neighbours, which put steps of up to 75 meV per atom in the energies of their measured crystals as we scaled the cells. Such steps turned up with Cr, Mn, Fe, Co, Ni, Ge, Mo, Tc, Ru, Pd, In, Sn, W, Re, Tl and Pb, though seldom with some of them."}, "structure": {"cell": {"a": 3.928, "c": 6.084}, "sites": [["La", "2d", "1/3", "2/3", 0.2453], ["O", "1a", 0, 0, 0], ["O", "2d", "1/3", "2/3", 0.6466]], "relaxed_in": "r²SCAN+D3", "starting_structure": "a calculated one from the Materials Project", "before_relaxation": {"space_group": "P-3m1", "cell": {"a": 3.931, "c": 6.112}, "sites": [["La", "2d", "1/3", "2/3", 0.2462], ["O", "1a", 0, 0, 0], ["O", "2d", "1/3", "2/3", 0.6459]]}}, "values": {"volume_Å3_per_atom": 16.26, "density_g_per_cm3": 6.66, "formation_energy_eV_per_atom": -3.726, "band_gap_eV": 4.23, "least_direct_gap_eV": 4.35, "magnetic_order": "none"}, "notes_on_the_results": {"notes": ["Relaxed La₂O₃: space group P-3m1, 5 atoms in the primitive cell, 16.26 Å³ per atom, 6.66 g/cm³", "Neighbours: La has 7 O (3 at 2.36, 1 at 2.44 and 3 at 2.71 Å). O1 has 6 La at 2.71 Å. O2 has 4 La (3 at 2.36 and 1 at 2.44 Å). The shortest La–La distance is 3.75 Å.", "Formation energy: −3.726 eV per atom, from double hcp La (space group P6_3/mmc) and O₂ molecules.", "Magnetism: no moments survive from a start with parallel spins.", "Band gap (r²SCAN+D3): 4.23 eV, indirect, from L to K. The least direct gap is 4.35 eV, at K."]}, "run_times": {"this_calculation": ["r²SCAN+D3 single point, 2 runs (5 atoms): 4 s (144 k-points, spin-polarised) and 4 s (450 k-points) on 4 vCPUs (AMD EPYC).", "r²SCAN+D3 relaxation (5 atoms, 144 k-points, 6 steps): 5 s on 4 vCPUs (AMD EPYC).", "r²SCAN+D3 single point with band energies, 4 runs (5 atoms, 144 k-points): from 4 s (bands at 44 k-points) to 5 s (bands at 33 k-points) on 4 vCPUs (AMD EPYC), summing to 18 s.", "s-dftd3, D3 dispersion energies at several volumes (5 atoms): 2 s on 4 vCPUs (AMD EPYC).", "Together these used 2.2 vCPU-minutes."]}}